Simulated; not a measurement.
{"formula": "Cr2CoIr", "space_group": "P4/mmm", "property": "Bader charges", "method": {"name": "r²SCAN, with Bader's analysis of the density", "program": "our DFT code", "known_error": "In our tests on over 100 crystals, our DFT code's and VASP's mean charges of an element differed by 0.01 e in the median, and by about 0.3 e at most, in perchlorates, where our DFT code's match a calculation with all the electrons."}, "notes": ["A Bader charge is not an oxidation state: in a salt it's usually smaller, and in an alloy it also counts how the atoms share the space.", "Our own script averages the atoms' charges, and gives any maximum of the density on a bond between two like atoms of a non-metal or metalloid to those atoms.", "Electrons between the atoms, as in an electride, count as an atom's unless the density has a maximum there.", "The values leave out spin–orbit coupling.", "The remaining notes are on the crystal's structure and ground state.", "r²SCAN puts the magnetic metals Cr, Fe and Co too low in energy beside many of their compounds, so one that has been made can seem unstable, most of all where that element is among its competing phases.", "r²SCAN can give a metal moments that are too large, or that the real one lacks, and can choose the wrong order.", "r²SCAN's large moments on Cr made several metals' volumes over 5% too large in our tests."], "caution": "The crystal's structure or ground state is in some doubt; see the notes after the results.", "values": {"mean_charges_e": {"Cr": 0.73, "Co": -0.15, "Ir": -1.32}, "mean_basin_volumes_Å3": {"Cr": 10.2, "Co": 11.7, "Ir": 18.8}}, "structure": {"cell": {"a": 3.656, "c": 3.801}, "sites": [["Cr", "2e", 0, 0.5, 0.5], ["Co", "1a", 0, 0, 0], ["Ir", "1c", 0.5, 0.5, 0]], "relaxed_in": "r²SCAN", "starting_structure": "a calculated one from the Alexandria database"}, "ground_state": {"method": "r²SCAN", "program": "our DFT code", "energy_above_hull_meV_per_atom": 105, "magnetic_order": "ferrimagnetic"}, "notes_on_the_results": {"notes": ["The remaining notes are on the crystal's structure and ground state.", "In its magnetic order, a distortion strains the crystal by up to 1.4%, which is averaged out in the structure that is given."]}, "run_times": {"this_property": ["Our DFT code, r²SCAN single point with Bader charges (4 atoms, 4,056 k-points, spin-polarised): 50 s on 16 vCPUs (AMD EPYC)."]}}